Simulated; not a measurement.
{"formula": "Pd4AuSb", "space_group": "C2/m", "property": "Bader charges", "method": {"name": "r²SCAN, with Bader's analysis of the density", "program": "our DFT code", "known_error": "In our tests on over 100 crystals, our DFT code's and VASP's mean charges of an element differed by 0.01 e in the median, and by about 0.3 e at most, in perchlorates, where our DFT code's match a calculation with all the electrons."}, "notes": ["A Bader charge is not an oxidation state: in a salt it's usually smaller, and in an alloy it also counts how the atoms share the space.", "Our own script averages the atoms' charges, and gives any maximum of the density on a bond between two like atoms of a non-metal or metalloid to those atoms.", "Electrons between the atoms, as in an electride, count as an atom's unless the density has a maximum there.", "The values leave out spin–orbit coupling."], "values": {"mean_charges_e": {"Pd": -0.11, "Au": -0.25, "Sb": 0.69}, "mean_basin_volumes_Å3": {"Pd": 15.6, "Au": 17.8, "Sb": 16.9}}, "structure": {"cell": {"a": 8.884, "b": 3.981, "c": 5.82, "beta": 109.09}, "sites": [["Pd", "4i", 0.335, 0, 0.1699], ["Pd", "4i", 0.3335, 0, 0.6661], ["Au", "2a", 0, 0, 0], ["Sb", "2c", 0, 0, 0.5]], "relaxed_in": "r²SCAN", "starting_structure": "a calculated one from the Alexandria database"}, "ground_state": {"method": "r²SCAN", "program": "our DFT code", "energy_above_hull_meV_per_atom": 55, "magnetic_order": "none"}, "run_times": {"this_property": ["Our DFT code, r²SCAN single point with Bader charges (6 atoms, 972 k-points): 58 s on 4 vCPUs (Intel Xeon)."]}}